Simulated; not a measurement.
{"formula": "Cd3ZnO4", "space_group": "P-43m", "property": "quasiparticle band gap", "method": {"name": "G₀W₀ from HSE06 with the DFT code's correction for the incomplete basis and the self-energy's off-diagonal terms, without phonons or spin–orbit coupling, but for the values that name the coupling", "program": "The DFT code, with the basis correction and the off-diagonal terms from", "known_error": "In our tests on 8 compounds of Zn, G₀W₀ from HSE06 with the basis correction and the self-energy's diagonal alone missed 4 measured band gaps by 0.7 eV on average (by 21% in the median) and by 1.1 at worst, and was always too wide. It lay from 0.38 eV above to 1.57 eV above the 4 measured optical gaps, which excitons can lower, and differed from them by 25% in the median. Spin–orbit coupling was left out of those tests. This record also has the off-diagonal terms, which usually narrow the gaps of Zn's oxides. With them, we have no test against measurement on like compounds."}, "notes": ["For the gap with spin–orbit coupling, each band edge is moved as the coupling moves it in r²SCAN."], "caution": "The crystal's structure or ground state is in some doubt; see the notes after the results.", "structure": {"cell": {"a": 4.935}, "sites": [["Cd", "3c", 0, 0.5, 0.5], ["Zn", "1a", 0, 0, 0], ["O", "4e", 0.2317, 0.2317, 0.2317]], "relaxed_in": "r²SCAN", "starting_structure": "a calculated one from the Alexandria database"}, "values": {"band_gap_eV": 1.95, "gap_type": "direct", "valence_top_at": "Γ", "conduction_bottom_at": "Γ", "least_direct_gap_eV": 1.95, "numerical_error_eV": 0.28, "quasiparticle_weight_at_valence_top": 0.75, "quasiparticle_weight_at_conduction_bottom": 0.82, "gap_between_the_same_states_in_HSE06_eV": 1.21, "gap_between_the_same_states_with_bare_exchange_eV": 8.5, "band_gap_with_spin_orbit_eV": 1.92, "least_direct_gap_with_spin_orbit_eV": 1.92}, "measured": ["Measured on ZnCd3O4 (alloy, Fm-3m): optical gap 2.8 eV."], "ground_state": {"method": "r²SCAN", "program": "dft", "energy_above_hull_meV_per_atom": 85, "band_gap_eV": 0.2, "magnetic_order": "none"}, "notes_on_the_results": {"notes": ["On 128 k-points, with the screening and the empty bands cut off at 100 eV, G₀W₀'s gap is an unconverged 1.22 eV between the two states that form the edges with the basis correction, but before the bands mix. Extrapolating the mesh, from 64 and 128 points, changes that by +0.04 eV. The DFT code's own correction for the incomplete basis, taken from two further runs on that finer mesh, one without it and one with it and with the program's own choice of bands and screening cutoff, changes it by +0.70 eV. The self-energy's off-diagonal terms, which let the bands mix, are from one more run on that mesh, and change the gap by −0.01 eV. The numerical error is about ±0.28 eV, mostly from the basis. The basis's share of that error isn't measured for this crystal, but is taken as 40% of the correction, and at least 0.25 eV. That of the mixing isn't estimated, and is left out.", "Where HSE06 mixes Zn's filled 3d levels into the valence top, the off-diagonal terms can undo part of that and raise the top, though no second code has checked by how much.", "The weights Z, the gaps between the same states and any remark on the bands' order are for the states before they mix.", "The compact d levels of Cd and Zn converge very slowly with the basis in GW, so where they form a band edge, the gap rests on the DFT code's correction for that basis, and may be off by a few tenths of an eV. Its accuracy isn't established for Cd and Zn, where the error may be larger.", "With the coupling, r²SCAN's least direct gap is 0.17 eV. Its bands are taken not to be inverted, since the states on the gap's two sides don't exchange their weights on the elements.", "The quasiparticle equation is linearised, but for the off-diagonal terms' effect, which is the difference between its roots with and without them. The weights Z are from the runs without the basis correction.", "The DFT code gives the quasiparticle levels and their correction for the basis, and our own scripts extrapolate them in k-points and interpolate them onto a denser mesh of k-points.", "The remaining notes are on the crystal's structure and ground state.", "Another structure of this formula, one from Alexandria in space group Pmn2_1, lies 22 meV per atom below the crystal."]}, "run_times": {"this_property": ["G₀W₀@HSE06 quasiparticle energies with their ground state (8 atoms, 4×4×4 k-mesh, 321 bands, 100 eV screening cutoff): 64 s on 4 vCPUs (AMD EPYC).", "G₀W₀@HSE06 quasiparticle energies with their ground state (8 atoms, 128 k-points, 321 bands, 100 eV screening cutoff): 33 s on 16 vCPUs (AMD EPYC).", "r²SCAN single point with band energies, 2 runs (8 atoms): 7 s (256 k-points, bands at 10 k-points) and 8 s (128 k-points, bands at 8 k-points) on 4 vCPUs (AMD EPYC).", "G₀W₀@HSE06 quasiparticle energies without the basis correction, with their ground state (8 atoms, 128 k-points, 321 bands, 100 eV screening cutoff): 4.5 min on 4 vCPUs (Intel Xeon).", "G₀W₀@HSE06 quasiparticle energies with the basis correction, with their ground state (8 atoms, 128 k-points, 222 bands, 100 eV screening cutoff): 2.9 min on 4 vCPUs (Intel Xeon).", "G₀W₀@HSE06 quasiparticle energies with the basis correction and off-diagonal terms, with their ground state (8 atoms, 128 k-points, 222 bands, 100 eV screening cutoff): 7.5 min on 4 vCPUs (Intel Xeon).", "r²SCAN+SOC single point with band energies (8 atoms, 128 k-points, with a search for the band edges over many further k-points): 6 s on 16 vCPUs (AMD EPYC).", "r²SCAN+SOC single point with band energies (8 atoms, 128 k-points, bands at 8 k-points): 18 s on 4 vCPUs (AMD EPYC).", "Together these used 77 vCPU-minutes."]}}